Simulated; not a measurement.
{"formula": "Li4US5", "space_group": "I4/m", "property": "effective masses", "method": {"name": "r²SCAN without spin–orbit coupling or phonons, as the bare bands' conductivity masses, averaged over each edge's carriers at 300 K", "program": "The DFT code and BoltzTraP2 26.3.1"}, "notes": ["A carrier's mass is the harmonic mean over directions.", "The distance to the next band is the least at one k-point, among the states within 0.1 eV of the edge.", "A density-of-states mass gives the effective density of states at 300 K, and can lie under the conductivity mass where a band isn't parabolic.", "Values are capped at 50 mₑ. A heavier mass is only rough, and the interpolation's noise can make it far too light.", "In reality an actinide's 5f bands are much changed by spin–orbit coupling and by correlation, which are left out, so the figures for any edge that is made of them are only a rough guide.", "Coordinates of k are in the reciprocal axes of the conventional cell.", "The remaining notes are on the crystal's structure and ground state.", "The gap in r²SCAN is typically 20 to 30% too narrow, by our tests.", "With spin–orbit coupling a gap in r²SCAN is usually too narrow, so it needn't be nearer the real one than the gap without."], "caution": "Some of these results are doubtful; see the notes after them.", "values": {"electron_mass_mₑ": "over 50", "electron_masses_by_direction_mₑ": {"in the ab plane": "over 50", "along c": 50}, "electron_density_of_states_mass_mₑ": 32, "effective_density_of_conduction_states_at_300_K_per_cm3": 4.6e+21, "conduction_bottom_at": "zone-boundary point k = (0.5, 0, 0.5)", "distance_to_the_next_conduction_band_eV": 0.04, "hole_mass_mₑ": 1.7, "hole_masses_by_direction_mₑ": {"in the ab plane": 1.7, "along c": 1.8}, "hole_density_of_states_mass_mₑ": 6.6, "effective_density_of_valence_states_at_300_K_per_cm3": 4.3e+20, "valence_top_at": "near k = (0.08, 0.59, 0.03)", "distance_to_the_next_valence_band_eV": 0.0}, "structure": {"cell": {"a": 8.292, "c": 5.298}, "sites": [["Li", "8h", 0.199, 0.3897, 0], ["U", "2a", 0, 0, 0], ["S", "2b", 0, 0, 0.5], ["S", "8h", 0.0896, 0.7118, 0]], "relaxed_in": "r²SCAN", "starting_structure": "a calculated one from the Alexandria database"}, "ground_state": {"method": "r²SCAN", "program": "dft", "energy_above_hull_meV_per_atom": 22, "magnetic_order": "none"}, "notes_on_the_results": {"notes": ["Electrons, whose edge lies at the zone-boundary point k = (0.5, 0, 0.5): 110 mₑ in the ab plane and 49.5 along c, with a harmonic mean of 79. Their density-of-states mass, with all bands and valleys, is 32.2 mₑ. At the edge's own wavevector, the next band lies 0.08 eV higher. Among the states within 0.1 eV of the edge, that vertical distance falls to about 0.04 eV.", "HSE06 puts the valence top at zone-boundary point k = (0.5, 0, 0.5), so the holes' masses may differ from these."], "on_the_method": {"known_error": "We have no test on bands as narrow as its electrons', whose masses depend strongly on the functional, and whose real carriers often hop as small polarons."}}, "run_times": {"this_property": ["r²SCAN single point with band energies, 2 runs (10 atoms, 45 k-points): 4 s (bands at 1 k-point) and 7 s (bands at 50 k-points) on 4 vCPUs (AMD EPYC).", "r²SCAN single point with band energies, 5 runs (10 atoms, 45 k-points): from 5 s (bands at 219 k-points) to 17 s (bands at 320 k-points) on 16 vCPUs (AMD EPYC), summing to 48 s.", "BoltzTraP2, band interpolation and Boltzmann transport (10 atoms, 7 bands, 777 irreducible k-points): 33 s on 4 vCPUs (Intel Xeon).", "Together these used 16 vCPU-minutes."]}}